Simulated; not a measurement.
{"material": "amorphous SiO₂/largely crystalline HfO₂ with an oxide layer of 75% Al and 25% Zr", "family": "dipole layers between amorphous silica and largely crystalline hafnia", "design": {"dopant": "Al", "codopant": "Zr", "share": 25}, "added_cations_1e14_per_cm2": {"Al": 5.44, "Zr": 1.81}, "method": "Learned potentials made this structure. NEP89 quenched the two films, and PET-MAD relaxed them, and then, with every mass set to 25 u, melted the middle of the stack at 5000 K, held it at 3200 K for 4.5 ps, cooled it to 1400 K in 9 ps and then to 100 K, and relaxed it. r²SCAN at 500 eV (PAW, Γ point, dipole correction) then relaxed it for up to 12 steps, towards 0.12 eV/Å. Atoms tagged 0 stayed where the potentials put them, and those tagged 2 moved as one body. The undoped stacks' and crystalline oxides' values were calculated beforehand in the DFT code, with the same PAW files. A threshold shift is the vacuum step of a blank, which is the same stack with a layer of HfO₂, less this stack's.", "check_against_measurements": "This method missed its check: for six elements, differences between mean shifts were 0.32 V off, where 0.25 was allowed and predicting no change gives 0.44. That supports a large change's direction, and not its size. The other quantities are unchecked. Measured with Al alone, in other stacks: +40 mV for each 10¹⁴/cm² (Suarez-Segovia et al., IEEE Electron Device Letters), and +0.12 V for 0.56 nm of its oxide (Zheng et al., IEEE Transactions on Electron Devices, 2022). No measured shift was compared for Zr.", "limits": "There is no silicon channel, gate metal or fixed charge, and the layer was put at the interface by hand. The potentials have no explicit long-range electrostatics. PET-MAD's energies favour large dipoles more than r²SCAN's do, so it probably exaggerates differences between layers. The slab's free faces can set its gap. The melt's height is fixed by an assumed volume for each oxide, which the added thickness mostly repeats.", "note": "This is one small glass. Its step scatters from glass to glass by 0.6 to 1.2 V, depending on the layer, so only the mean of many is a prediction. A state's shares are as the DFT code divides it among the atoms, and another division would give other shares.", "zero_of_the_shifts": "The blank only adds HfO₂ to HfO₂, which should shift nothing, yet its vacuum step lies 0.26 ± 0.05 V from that of the stack with no layer, for an unknown cause. So the zero of these shifts is unsure by about that much, and those from the blank were mostly more negative than the measured ones.", "threshold_shift_of_all_cells_V": {"mean": 0.137, "standard_error": 0.077, "cells": 126, "mean_from_the_stack_with_no_layer": 0.397}, "r2SCAN": {"vacuum_step_hafnia_less_silica_eV": -2.494, "slab_gap_eV": 3.809, "highest_filled_state_shares": {"O": 0.96, "Si": 0.03, "Hf": 0.0, "Al": 0.01, "Zr": 0.0}, "lowest_empty_state_shares": {"O": 0.39, "Si": 0.0, "Hf": 0.59, "Al": 0.01, "Zr": 0.0}, "threshold_shift_V": 1.487, "largest_force_left_eV_per_angstrom": 0.085, "dopants": {"Al": {"effective_coordination_number": 3.89, "oxygen_bond_angstrom": 1.761, "share_of_its_oxygens_on_Si": 0.29, "share_of_its_oxygens_on_Hf": 0.57}, "Zr": {"effective_coordination_number": 5.02, "oxygen_bond_angstrom": 2.074, "share_of_its_oxygens_on_Si": 0.09, "share_of_its_oxygens_on_Hf": 0.73}}, "Si_O_Si_bridges": 44, "oxygens_on_one_Si": 8, "O_O_bonds": 0}, "structure_from_the_learned_potentials": {"cell_angstrom": [10.5, 10.5, 28.0], "elements": "O Si O Si O O O O O O Si O Si O O O O Si O Si O O O Si O O Si O O O O Si Si Si O O Si O Si O O O O O O O Si Si Si O Si O Si Si O Si O O O O Si O Si Si O O O O O O Si O O Hf O O Hf Hf Hf Hf O Hf O O Hf O Hf Hf Hf Hf O Hf O O O Hf O O Hf Hf O O O O O O O O O O O Hf Hf O O O O O Hf O Hf Hf O Hf Hf O O O Hf O O O O O O O Hf O O O O O O O O Al O O Al O O Zr O Al Al O O O O Al Zr O O O Al", "tags": "011100111010010010100100011001100000111000110001110100000111101111111011211212222112122221111221122112222122121211212221211211122221121111121211111111111111111111111", "positions_angstrom": [[3.092, 1.121, 7.441], [7.772, 6.785, 12.631], [5.312, 6.126, 9.627], [6.81, 9.293, 10.966], [2.183, 6.984, 5.65], [3.866, 6.94, 7.691], [1.699, 2.178, 9.502], [0.261, 7.907, 10.046], [3.93, 1.642, 10.662], [9.058, 6.115, 8.359], [1.175, 9.179, 10.575], [5.565, 9.463, 7.283], [1.804, 0.98, 8.407], [0.011, 5.345, 10.209], [3.583, 2.873, 5.627], [0.832, 9.074, 6.289], [8.649, 2.8, 10.676], [8.568, 6.41, 6.849], [1.732, 10.098, 9.324], [7.041, 9.083, 7.844], [3.903, 4.361, 7.924], [9.34, 6.468, 12.357], [1.005, 6.893, 7.962], [4.42, 4.039, 6.41], [9.868, 6.897, 5.959], [6.828, 5.653, 11.94], [5.377, 2.27, 10.971], [9.535, 0.22, 5.28], [8.294, 2.97, 7.91], [1.73, 1.329, 12.097], [7.427, 8.099, 11.824], [8.001, 0.454, 5.813], [0.483, 0.132, 6.015], [3.167, 1.306, 5.836], [6.786, 10.088, 5.075], [8.024, 4.979, 6.226], [2.771, 5.275, 11.661], [7.873, 3.177, 13.511], [8.964, 2.872, 12.243], [7.524, 7.674, 7.091], [7.779, 2.079, 5.635], [0.487, 0.898, 7.462], [6.986, 8.896, 9.409], [10.104, 3.987, 12.477], [7.997, 10.326, 7.342], [5.934, 3.531, 6.617], [3.774, 6.914, 6.046], [7.671, 3.026, 9.414], [2.429, 2.207, 10.966], [2.44, 8.85, 11.539], [7.532, 3.424, 6.558], [5.182, 3.899, 11.03], [3.947, 5.738, 8.797], [5.308, 9.598, 5.686], [4.627, 8.132, 5.335], [0.841, 7.464, 6.438], [4.285, 0.281, 5.268], [6.398, 2.037, 9.697], [5.297, 9.524, 11.395], [8.807, 9.724, 13.551], [9.189, 10.44, 12.154], [4.343, 5.45, 5.582], [10.439, 6.583, 9.154], [6.138, 5.129, 10.584], [7.233, 4.563, 9.556], [1.412, 5.93, 12.306], [2.492, 3.693, 11.572], [2.917, 5.746, 10.079], [7.877, 0.003, 11.209], [1.712, 0.873, 5.204], [10.452, 5.447, 11.831], [5.465, 5.749, 15.757], [3.833, 3.103, 20.918], [3.926, 6.336, 14.711], [8.066, 8.314, 19.318], [9.034, 8.35, 22.873], [8.784, 10.26, 15.411], [10.33, 3.099, 22.501], [2.419, 8.351, 21.4], [5.082, 3.099, 22.502], [6.554, 10.099, 21.11], [6.579, 1.413, 17.426], [4.262, 8.218, 13.923], [9.083, 6.598, 20.915], [9.138, 10.044, 18.76], [9.033, 1.352, 22.872], [10.33, 6.598, 22.5], [10.332, 10.098, 22.501], [7.668, 1.349, 21.397], [0.868, 8.455, 16.725], [5.286, 6.441, 18.457], [3.957, 2.888, 18.864], [3.845, 5.637, 12.834], [9.082, 10.098, 20.915], [3.785, 8.352, 22.876], [1.424, 4.764, 17.42], [9.935, 1.448, 15.298], [3.784, 4.856, 22.877], [2.418, 4.852, 21.401], [6.425, 5.291, 17.468], [8.14, 6.412, 17.093], [0.975, 4.849, 22.923], [3.784, 1.352, 22.875], [9.034, 4.851, 22.873], [1.305, 6.601, 21.112], [10.478, 4.789, 18.979], [9.084, 3.099, 20.914], [6.227, 8.348, 22.921], [0.137, 3.298, 16.881], [6.556, 3.099, 21.112], [1.514, 10.115, 14.976], [5.082, 10.098, 22.502], [0.99, 1.308, 16.694], [10.484, 8.421, 18.643], [6.226, 1.349, 22.923], [7.57, 6.909, 14.209], [1.305, 3.099, 21.113], [1.305, 10.101, 21.113], [7.669, 4.849, 21.397], [7.725, 10.232, 17.252], [2.417, 1.35, 21.401], [9.314, 6.649, 18.776], [10.379, 1.434, 18.617], [7.668, 8.35, 21.398], [3.713, 10.176, 18.689], [2.672, 1.311, 19.334], [3.641, 0.088, 13.604], [3.833, 10.1, 20.917], [5.081, 6.598, 22.501], [6.554, 6.599, 21.11], [3.834, 6.602, 20.917], [7.857, 4.9, 19.225], [7.169, 1.264, 15.28], [0.976, 8.35, 22.925], [5.528, 3.456, 17.793], [5.134, 1.21, 18.874], [9.272, 3.13, 18.767], [7.826, 1.449, 19.174], [9.511, 5.105, 15.163], [0.976, 1.348, 22.925], [7.967, 3.134, 17.079], [6.226, 4.848, 22.923], [2.715, 4.882, 15.682], [3.055, 8.248, 19.176], [2.734, 2.85, 17.256], [3.923, 9.251, 12.395], [0.004, 9.891, 11.45], [4.81, 10.242, 16.87], [3.763, 6.634, 19.152], [9.661, 8.211, 15.624], [2.236, 10.14, 17.311], [3.543, 9.554, 15.395], [9.554, 1.449, 12.632], [6.271, 2.221, 14.005], [2.029, 0.843, 13.704], [10.216, 10.184, 16.935], [0.542, 6.494, 17.201], [5.925, 1.772, 12.388], [2.744, 7.733, 15.965], [8.785, 6.682, 15.42], [9.009, 3.278, 15.337], [2.861, 5.017, 19.013], [4.934, 2.814, 14.967], [2.1, 2.092, 14.964], [3.35, 3.196, 15.524]]}, "structure_after_r2SCAN": {"cell_angstrom": [10.5, 10.5, 28.0], "elements": "O Si O Si O O O O O O Si O Si O O O O Si O Si O O O Si O O Si O O O O Si Si Si O O Si O Si O O O O O O O Si Si Si O Si O Si Si O Si O O O O Si O Si Si O O O O O O Si O O Hf O O Hf Hf Hf Hf O Hf O O Hf O Hf Hf Hf Hf O Hf O O O Hf O O Hf Hf O O O O O O O O O O O Hf Hf O O O O O Hf O Hf Hf O Hf Hf O O O Hf O O O O O O O Hf O O O O O O O O Al O O Al O O Zr O Al Al O O O O Al Zr O O O Al", "tags": "011100111010010010100100011001100000111000110001110100000111101111111011211212222112122221111221122112222122121211212221211211122221121111121211111111111111111111111", "positions_angstrom": [[3.092, 1.121, 7.441], [7.764, 6.799, 12.558], [5.296, 6.104, 9.649], [6.82, 9.293, 10.874], [2.183, 6.984, 5.65], [3.866, 6.94, 7.691], [1.698, 2.2, 9.471], [0.267, 7.869, 10.051], [3.927, 1.652, 10.664], [9.058, 6.115, 8.359], [1.205, 9.155, 10.496], [5.565, 9.463, 7.283], [1.804, 0.98, 8.407], [0.066, 5.284, 10.15], [3.583, 2.873, 5.627], [0.832, 9.074, 6.289], [8.736, 2.771, 10.572], [8.568, 6.41, 6.849], [1.773, 10.074, 9.266], [7.041, 9.083, 7.844], [3.903, 4.361, 7.924], [9.291, 6.442, 12.143], [1.005, 6.893, 7.962], [4.42, 4.039, 6.41], [9.868, 6.897, 5.959], [6.768, 5.658, 11.976], [5.396, 2.249, 10.923], [9.535, 0.22, 5.28], [8.294, 2.97, 7.91], [1.681, 1.384, 12.027], [7.276, 8.124, 11.854], [8.001, 0.454, 5.813], [0.483, 0.132, 6.015], [3.167, 1.306, 5.836], [6.786, 10.088, 5.075], [8.024, 4.979, 6.226], [2.752, 5.323, 11.588], [7.952, 3.304, 13.378], [8.998, 2.866, 12.13], [7.524, 7.674, 7.091], [7.779, 2.079, 5.635], [0.487, 0.898, 7.462], [7.068, 8.767, 9.38], [10.166, 3.954, 12.445], [7.997, 10.326, 7.342], [5.934, 3.531, 6.617], [3.774, 6.914, 6.046], [7.673, 3.033, 9.389], [2.432, 2.253, 10.921], [2.469, 8.836, 11.461], [7.532, 3.424, 6.558], [5.182, 3.868, 11.032], [3.947, 5.738, 8.797], [5.308, 9.598, 5.686], [4.627, 8.132, 5.335], [0.841, 7.464, 6.438], [4.285, 0.281, 5.268], [6.397, 2.047, 9.637], [5.302, 9.647, 11.134], [8.901, 9.642, 13.392], [9.221, 10.418, 12.021], [4.343, 5.45, 5.582], [10.447, 6.556, 9.134], [6.118, 5.113, 10.61], [7.258, 4.565, 9.622], [1.399, 5.949, 12.274], [2.503, 3.734, 11.541], [2.866, 5.783, 10.019], [7.925, -0.033, 11.07], [1.712, 0.873, 5.204], [10.468, 5.432, 11.76], [5.67, 5.799, 15.501], [4.194, 3.276, 20.596], [4.132, 6.448, 14.498], [8.396, 8.482, 19.004], [9.395, 8.523, 22.55], [9.058, 10.442, 15.159], [10.692, 3.272, 22.178], [2.78, 8.524, 21.078], [5.444, 3.272, 22.18], [6.915, 10.272, 20.788], [6.895, 1.604, 17.109], [4.484, 8.302, 13.663], [9.444, 6.771, 20.592], [9.451, 10.207, 18.468], [9.394, 1.525, 22.55], [10.691, 6.771, 22.178], [10.693, 10.271, 22.179], [8.028, 1.522, 21.075], [1.173, 8.638, 16.411], [5.651, 6.6, 18.166], [4.284, 3.05, 18.559], [3.895, 5.732, 12.655], [9.444, 10.271, 20.593], [4.146, 8.525, 22.554], [1.728, 4.955, 17.16], [10.233, 1.631, 15.081], [4.145, 5.029, 22.554], [2.779, 5.025, 21.079], [6.743, 5.434, 17.143], [8.481, 6.528, 16.836], [1.336, 5.022, 22.6], [4.145, 1.525, 22.553], [9.395, 5.024, 22.551], [1.666, 6.774, 20.789], [10.809, 4.977, 18.717], [9.445, 3.272, 20.592], [6.588, 8.521, 22.598], [0.422, 3.513, 16.618], [6.917, 3.272, 20.79], [1.719, 10.026, 14.698], [5.443, 10.271, 22.179], [1.246, 1.499, 16.551], [10.819, 8.605, 18.363], [6.587, 1.522, 22.601], [7.735, 6.938, 14.142], [1.666, 3.272, 20.791], [1.666, 10.274, 20.79], [8.03, 5.022, 21.075], [8.037, 10.395, 17.0], [2.778, 1.524, 21.079], [9.685, 6.839, 18.468], [10.691, 1.646, 18.365], [8.028, 8.523, 21.075], [4.045, 10.322, 18.362], [3.005, 1.468, 19.018], [3.792, 0.173, 13.356], [4.194, 10.274, 20.595], [5.442, 6.772, 22.178], [6.915, 6.772, 20.788], [4.195, 6.775, 20.594], [8.19, 5.019, 18.925], [7.382, 1.279, 15.032], [1.337, 8.523, 22.602], [5.886, 3.619, 17.565], [5.445, 1.362, 18.522], [9.551, 3.358, 18.438], [8.149, 1.662, 18.85], [9.938, 5.356, 14.862], [1.337, 1.522, 22.602], [8.276, 3.35, 16.678], [6.587, 5.021, 22.6], [2.919, 4.975, 15.376], [3.386, 8.408, 18.867], [3.0, 3.04, 17.013], [3.993, 9.302, 12.179], [0.055, 9.954, 11.312], [5.123, 10.287, 16.582], [4.117, 6.806, 18.827], [9.919, 8.388, 15.414], [2.559, 10.322, 16.991], [3.839, 9.656, 15.134], [9.479, 1.425, 12.586], [6.462, 2.285, 13.856], [2.157, 0.846, 13.557], [10.522, 10.362, 16.689], [0.843, 6.676, 16.927], [6.063, 1.748, 12.286], [3.078, 7.827, 15.776], [9.096, 6.86, 15.189], [9.42, 3.539, 14.989], [3.206, 5.202, 18.717], [5.175, 2.847, 14.88], [2.362, 2.104, 14.792], [3.564, 3.29, 15.275]]}, "run_times": ["melt and quench of 2 cells with the learned potential PET-MAD, 64 runs (165 atoms): 2,112 to 6,407 s each on 4 vCPUs (AMD EPYC, Intel Xeon).", "r²SCAN relaxation, 128 runs (165 atoms): 99 to 1,020 s each on 16 vCPUs (AMD EPYC, Intel Xeon).", "HSE06 single point, 3 runs (165 atoms): 383 to 416 s each on 16 vCPUs (AMD EPYC)."]}